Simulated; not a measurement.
{"formula": "In6TeO12", "space_group": "R-3", "property": "point defect", "of": {"defect": "F on O's site", "site": ["O", "18f", 0.0221, 0.2207, 0.3962]}, "method": {"name": "r²SCAN supercell at one k-point, searched from several starting structures in PBEsol, corrected for its size, and set against HSE06's band edges", "program": "VASP 6.6.1, with our DFT code for the band edges and the permittivity, and pydefect 0.10.1 for the correction", "known_error": "Twenty donors' levels were 0.15 eV from measured ones on average, but the seven deeper than 0.1 eV were 0.4 off and the worst 1.4; formation energies were 0.5 eV off for Schottky and Frenkel pairs, nearly all in halides, and a like calculation of neutral oxygen vacancies was 0.8 eV off."}, "notes": ["Charges from +1 to −1 were calculated, in a supercell of 76 atoms whose images lie 9.5 Å apart. There, at one mean-value k-point, away from Γ, VASP relaxed eleven defect structures with PBEsol, and then, with r²SCAN, the best at each charge that the defect held. A relaxation stops, often at its first step in the second functional, once it is predicted to gain under 4 meV more in the first or 8 meV in the second, and that gain is counted. One that runs out of steps may have up to 50 meV left. The size correction (after Kumagai and Oba) uses a static permittivity of 14.0 to 15.0 by axis. Of two sites it is on the one that is lowest at a charge of +1, by 0.38 eV in PBEsol. Its other charges were started only there, and on another site its levels may differ.", "The remaining notes are on the crystal's structure and ground state.", "The gap of an oxide of Zn, Cd, In or tetravalent Sn in r²SCAN is often half the real one."], "caution": "Some of these results are doubtful; see the notes after them.", "values": {"host_band_gap_eV": 2.87, "stable_charges": [1, 0], "further_charges_may_be_stable": true, "transition_levels": [{"charges": "+1/0", "above_valence_band_eV": 2.86, "below_conduction_band_eV": 0.01, "kind": "shallow donor"}], "formation_energy_with_fermi_level_at_valence_band_top_eV": {"+1": -2.36, "0": 0.5}, "formation_energy_with_fermi_level_in_mid_gap_eV": -0.92, "growth_for_these_energies": {"favours_the_defect": "most", "chemical_potentials_from_elements_at_0_K_eV": {"F": -3.08, "O": -1.58}, "in_equilibrium_with": ["solid In₂TeO₆ from the Materials Project", "solid InOF from the Materials Project", "solid In(TeO₃)F from the Materials Project"]}}, "structure": {"cell": {"a": 9.479, "c": 9.016}, "sites": [["In", "18f", 0.0361, 0.2507, 0.6447], ["Te", "3a", 0, 0, 0], ["O", "18f", 0.0221, 0.2207, 0.3962], ["O", "18f", 0.0272, 0.1839, 0.8842]], "relaxed_in": "r²SCAN", "starting_structure": "a calculated one from the Materials Project"}, "ground_state": {"method": "r²SCAN", "program": "our DFT code", "energy_above_hull_meV_per_atom": 4, "magnetic_order": "none"}, "notes_on_the_results": {"notes": ["Aligned by the mean electrostatic potential, HSE06's valence-band top lies 0.75 eV below r²SCAN's, and its conduction-band bottom 0.21 eV above r²SCAN's, whose gap is 1.90 eV with the supercell's settings. These values leave out spin–orbit coupling, which hardly changes the ground state's gap. Unless it is said below, a deep level stays put while those edges move, so its depth changes by that edge's shift.", "The level (+1/0) is shallow: no deeper state of its electron was found by a search that began in PBEsol, and a hydrogen-like model with a calculated band mass of 0.22 free-electron masses binds it by roughly 0.014 eV.", "At a charge of +1, it has 4 In at 2.15 to 2.48 Å, where O had 4 In at 2.08 to 2.25 Å.", "These energies put the crystal 4 meV per atom above its competing phases of other formulas, which is within the functional's error, so it is taken as level with them, which narrows the chemical potentials' range or fixes them.", "At a charge of −1 the extra electrons spread widely from each of the search's usual starting structures that settled in PBEsol, whose conduction band lies too low. So four distorted starting structures were relaxed again at a k-point where that band lies 0.92 eV higher. None gave a settled structure with those electrons localised in the gap. A DX centre isn't ruled out.", "F₂ and O₂ are taken as no richer than at 1000 K and 1 bar, and all else is at 0 K. With the Fermi level less than 2.36 eV above the valence-band top its energy is below zero, so it would form until it had pushed the Fermi level back.", "Only the nearest neighbours are listed, so longer bonds may be left out. HSE06 often makes so wide a gap too narrow, by a few tenths of an eV or, in the widest, by over 2 eV, so levels may lie further from one edge or both than is given, and one just inside the true gap may be missed. The edges' error also passes into the formation energies of charged states, and of those with a shallow or localised carrier."]}, "run_times": {"this_property": ["Our DFT code, HSE06 single point with band energies (19 atoms, 54 k-points, bands at 2 k-points): 71 s on 16 vCPUs (AMD EPYC).", "Our DFT code, r²SCAN single point with band energies (19 atoms, 100 k-points, bands at 4 k-points): 13 s on 4 vCPUs (AMD EPYC).", "Our DFT code, r²SCAN DFPT Γ-point phonons, permittivity and Born charges with their ground state (19 atoms, 81 k-points, further k-points of its own for the field's response): 58 s on 16 vCPUs (AMD EPYC).", "pydefect, finite-size charge corrections, 10 runs: 2 to 3 s each on 4 vCPUs (AMD EPYC), summing to 27 s.", "Its runs, timed or not, include those on the perfect crystal, and any on an element, but not those behind its hull of competing phases."]}}